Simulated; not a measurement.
{"formula": "AgCrSnS3", "space_group": "Cmcm", "property": "band gap", "method": {"name": "HSE06, without phonons or spin–orbit coupling, but for the values that name the coupling", "program": "dft", "known_error": "In our tests on 44 magnetic insulators of 3d metals, HSE06 missed the measured gap, mostly an edge of absorption, by 0.7 eV on average, and was usually too wide."}, "notes": ["HSE06's band edges were sought on its k-mesh, at points where the ground state's bands lie at or near their edges, and where its own levels pointed to a narrower gap. So a place that symmetry doesn't fix is usually taken from those bands, and is only rough.", "HSE06 can open a false gap in a magnetic chalcogenide, pnictide or intermetallic compound of V, Cr, Fe, Co or Ni that is really a metal, or make a real gap far too wide: in one of our tests three times the measured one.", "That is with the moments along c, and is only an estimate, since a magnet's band edges may be other states in the two methods.", "Coordinates of k are in the reciprocal axes of the conventional cell.", "The remaining notes are on the crystal's structure and ground state.", "r²SCAN can choose the wrong magnetic order, or give one to a crystal that really has none."], "caution": "The crystal's structure or ground state is in some doubt; see the notes after the results.", "values": {"band_gap_eV": 1.04, "gap_type": "indirect", "valence_top_at": "near k = (0.11, 1, 0)", "conduction_bottom_at": "near k = (0.43, 1, 0.11)", "least_direct_gap_eV": 1.38, "least_direct_gap_at": "near k = (0.52, 0.02, 0.5)", "band_gap_with_spin_orbit_eV": 1.01}, "structure": {"cell": {"a": 3.58, "b": 14.704, "c": 9.624}, "sites": [["Ag", "4c", 0, 0.3169, 0.25], ["Cr", "4a", 0, 0, 0], ["Sn", "4c", 0, 0.6626, 0.25], ["S", "4c", 0, 0.0376, 0.25], ["S", "8f", 0, 0.3903, 0.0219]], "relaxed_in": "r²SCAN", "starting_structure": "a calculated one from the Open Quantum Materials Database"}, "ground_state": {"method": "r²SCAN", "program": "dft", "energy_above_hull_meV_per_atom": 54, "band_gap_eV": 0.61, "band_gap_with_spin_orbit_eV": 0.59, "magnetic_order": "antiferromagnetic"}, "notes_on_the_results": {"notes": ["The gap with spin–orbit coupling is HSE06's, less the 0.03 eV that the coupling takes from the gap in r²SCAN on this structure.", "The remaining notes are on the crystal's structure and ground state.", "In rougher runs, whose k-points may differ, another magnetic order lies only 3.5 meV per Cr above the one that is given, and has a gap in r²SCAN that is about 0.4 eV narrower."]}, "run_times": {"this_property": ["HSE06 single point with band energies (12 atoms, 48 k-points, bands at 7 k-points, spin-polarised): 58 s on 16 vCPUs (AMD EPYC).", "PBEsol+U single point (12 atoms, 10 k-points, spin-polarised): 8 s on 4 vCPUs (AMD EPYC).", "HSE06 single point (12 atoms, 48 k-points, spin-polarised): 41 s on 16 vCPUs (AMD EPYC).", "Together these used 27 vCPU-minutes."]}}